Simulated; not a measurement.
{"formula": "Ti2NiAs", "space_group": "P2_1/m", "property": "plasma frequency and Fermi velocity", "method": {"name": "r²SCAN", "program": "The DFT code and BoltzTraP2 26.3.1", "known_error": "In our tests on 28 metals, its plasma frequencies missed the measured ones by 13% in the median and were mostly too high, most of all in the magnets Fe and FeSn, at 1.7 and 2.6 times the measured."}, "notes": ["BoltzTraP2 interpolated the bands from 1258 irreducible k-points. The sums over the Fermi surface are at 300 K, without spin–orbit coupling. The plasma frequency is Drude's, unscreened. All electrons are taken to have one mean free path λ, which isn't calculated. Correlations that make electrons heavier are left out."], "values": {"plasma_frequency_eV": 2.77, "rms_fermi_velocity_1e5_m_per_s": 2.56, "resistivity_times_mean_free_path_1e-16_ohm_m2": 17.9, "lowest_plasma_frequency_eV": 2.03, "highest_plasma_frequency_eV": 3.69, "resistivity_times_mean_free_path_along_best_axis_1e-16_ohm_m2": 10.8, "resistivity_times_mean_free_path_along_worst_axis_1e-16_ohm_m2": 29.0}, "structure": {"cell": {"a": 4.995, "b": 3.566, "c": 7.084, "beta": 109.82}, "sites": [["Ti", "2e", 0.203, 0.25, 0.4219], ["Ti", "2e", 0.7316, 0.25, 0.9323], ["Ni", "2e", 0.1332, 0.25, 0.8028], ["As", "2e", 0.6297, 0.25, 0.2928]], "relaxed_in": "r²SCAN", "starting_structure": "a calculated one from the Alexandria database"}, "ground_state": {"method": "r²SCAN", "program": "dft", "energy_above_hull_meV_per_atom": 71, "magnetic_order": "none"}, "notes_on_the_results": {"notes": ["The plasma frequency is 3.69 eV along b, 2.31 normal to the bc plane and 2.03 along c, with a root mean square of 2.77. On their own k-mesh, these sums have 0.66 states per eV and atom at the Fermi level.", "The resistivity times λ is 10.8 × 10⁻¹⁶ Ω m² along b, 24.6 at 7° from the normal to the bc plane and 29.0 at 7° from c, with a harmonic mean of 17.9."]}, "run_times": {"this_property": ["r²SCAN single point with band energies, 5 runs (8 atoms, 378 k-points): from 8 s (bands at 180 k-points) to 27 s (bands at 1,258 k-points) on 16 vCPUs (AMD EPYC), summing to 71 s.", "BoltzTraP2, band interpolation and Boltzmann transport, 3 runs (8 atoms, 6 bands): from 4 s (180 irreducible k-points) to 8 s (1,258 irreducible k-points) on 4 vCPUs (AMD EPYC), summing to 16 s.", "Together these used 20 vCPU-minutes."]}}